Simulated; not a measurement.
{"material": "CoAl on InGaP₂(001)", "family": "semiconductors under one contact", "design": {"semiconductor": "InGaP2", "face": "(001)", "contact": "CoAl"}, "name": "CoAl on InGaP₂(001)", "semiconductor": "InGaP2", "semiconductor_face": "(001)", "contact": "CoAl", "contact_structure": "CsCl type", "contact_space_group": "Pm-3m", "spin": "none, so any magnetic order is left out", "terminating_element": null, "segregated_element": null, "method": "Periodic cells of alternating semiconductor and contact, each with two interfaces and its own orientation of the contact, which takes the strain. The learned potential PET-MAD chose each cell's endings and arrangement. Our DFT code then relaxed all but the semiconductor's middle in r²SCAN (PAW, 480 eV). A barrier joins r²SCAN's Fermi level to the bulk's HSE06 band edges through the electrostatic potential in that middle, with spin–orbit coupling in the valence edge. It and the interface energy are means of the cell's two interfaces. The interface energy is against the bulk semiconductor and the strained contact, whose strain energy is the learned potential's, at the chemical potentials given, which are in the middle of any range that is left free, and against the pure element for any added atoms. That with no reservoir has each cell at the potentials that favour it least, of those that the two crystals allow with the difference between the two mixed elements held as given. A relaxation has settled once its forces are under 0.12 eV/Å and the next step promises under 0.03 eV, or once they are under 0.35 eV/Å and two steps have gained under 0.03 eV.", "check_against_measurements": {"summary": "The calculated electron barriers were compared with 84 published values, for cleanly laid metals and a few silicides on 16 semiconductors, and their difference between two semiconductors under one contact was 0.42 eV off (root mean square), or 0.38 eV without two partly finished cases. Diamond, SiC, GaN and ZnO were then set aside, as their barriers had been 0.6 to 1.2 eV off in separate checks of changing the contact, and on the other eleven it was 0.30 eV off, against 0.58 eV for predicting none, with barriers that were 0.16 eV too low on average, and nearly 0.4 eV on ZnS, ZnTe and CdTe. The difference between two contacts on one III–V crystal was worse than predicting none, and so was that between two nitrides or other such compounds on Si or Ge. On Ge, counting a later comparison, six of the seven contacts that were calculated under 0.35 eV measure 0.49 to 0.60. The ordered alloys, InAs, GaSb, AlSb, AlP, BP, BAs, BeTe, CdSe, the polar faces of CdS, compound contacts on any of these but Si and Ge, hole barriers, interface energies and the effect of changing the face are unchecked.", "properties": {"electron barrier": {"bar": "missed, with an error in a change of 0.42 eV, against a bar of 0.40 and 1.50 for predicting no change, once two partly finished cases are counted", "least_change_taken_as_resolved": "0.45 eV"}}, "failed": {"a barrier's change between two contacts on one III–V crystal": "an error in a change of 0.22 eV, against a bar of 0.40 and 0.17 for predicting no change", "a barrier's change between two nitrides or other such compounds on Si or Ge": "an error in a change of 0.36 eV, against a bar of 0.40 and 0.26 for predicting no change"}}, "notes": ["every interface is clean and at 0 K; the search lets the outer 3 to 4 Å of each crystal mix, which for a reactive metal can take up most or all of the contact, as that may be only 11 Å thick", "the search is short and can miss the lowest arrangement, and the barriers have no image lowering or band bending", "the k-mesh is shifted to leave out the zone's centre, so states at a band's very edge aren't sampled; a negative barrier means that the Fermi level lies in the band, and its size is rough", "VASP supplied the band edges' small steps from the k-mesh to the true extrema, and the spin–orbit shift", "the two mixed elements' chemical potentials differ as the energies of formation of InP and GaP do, or as nearly as the contact allows", "InGaP₂ is an ordered crystal, which stands for the alloy with equal parts"], "caution": "Some of these results are doubtful; see the notes after them.", "electron_barrier_eV": 0.7, "hole_barrier_eV": 1.03, "hse06_band_gap_eV": 1.73, "interface_energy_J_per_m2": 1.11, "interface_energy_with_no_reservoir_J_per_m2": 1.71, "values_are": "means over the cells", "cells_without_a_result": 0, "barrier_standard_error_eV": 0.08, "barrier_standard_error_is": "from the 0.14 eV by which such a contact's cells usually scatter", "chemical_potentials_against_the_elements_eV": {"In": -0.35, "Ga": -0.64, "P": -0.35, "Co": -0.54, "Al": -0.54}, "cells": [{"contact_face": "(100)", "contact_strains_percent": [0.2, 0.2], "area_angstrom2": 64.1, "formula": "Al32Co40Ga16In16P36", "electron_barrier_eV": 0.57, "hole_barrier_eV": 1.16, "interface_energy_J_per_m2": 1.38, "rough_electron_barriers_at_the_semiconductors_upper_and_lower_faces_from_the_field_in_its_middle_eV": [0.67, 0.48], "k_mesh": [4, 4, 1], "largest_force_eV_per_angstrom": 0.028, "relaxation_settled": true, "thickest_mixed_layer_angstrom": 0.0, "contact_atoms": 72, "contact_atoms_over_3.6_angstrom_from_the_semiconductors": 48, "structure_from_the_learned_potential": {"lattice_angstrom": [[8.004, 0.0, 0.0], [0.0, 8.004, 0.0], [-3.989, 3.984, 36.652]], "species": ["Co", "Co", "Co", "Co", "Co", "Co", "Co", "Co", "Al", "Al", "Al", "Al", "Al", "Al", "Al", "Al", "Co", "Co", "Co", "Co", "Co", "Co", "Co", "Co", "P", "P", "P", "P", "In", "In", "In", "In", "P", "P", "P", "P", "Ga", "Ga", "Ga", "Ga", "P", "P", "P", "P", "In", "In", "In", "In", "P", "P", "P", "P", "Ga", "Ga", "Ga", "Ga", "P", "P", "P", "P", "In", "In", "In", "In", "P", "P", "P", "P", "Ga", "Ga", "Ga", "Ga", "P", "P", "P", "P", "In", "In", "In", "In", "P", "P", "P", "P", "Ga", "Ga", "Ga", "Ga", "P", "P", "P", "P", "Co", "Co", "Co", "Co", "Co", "Co", "Co", "Co", "Al", "Al", "Al", "Al", "Al", "Al", "Al", "Al", "Co", "Co", "Co", "Co", "Co", "Co", "Co", "Co", "Al", "Al", "Al", "Al", "Al", "Al", "Al", "Al", "Co", "Co", "Co", "Co", "Co", "Co", "Co", "Co", "Al", "Al", "Al", "Al", "Al", "Al", "Al", "Al"], "cartesian_positions_angstrom": [[3.988, 4.004, -15.516], [-0.014, 4.004, -15.516], [-0.014, 0.002, -15.516], [3.988, 0.002, -15.516], [5.989, 6.005, -15.507], [5.989, 2.003, -15.507], [1.987, 2.003, -15.507], [1.987, 6.005, -15.507], [5.988, 4.004, -14.135], [1.986, 4.004, -14.135], [1.986, 0.002, -14.135], [5.988, 0.002, -14.135], [-0.015, 6.006, -14.032], [-0.015, 2.003, -14.032], [3.987, 6.006, -14.032], [3.987, 2.003, -14.032], [7.99, 4.005, -12.629], [3.988, 4.005, -12.629], [7.99, 0.003, -12.629], [3.988, 0.003, -12.629], [1.988, 6.004, -12.577], [5.99, 2.002, -12.577], [5.99, 6.004, -12.577], [1.988, 2.002, -12.577], [5.986, 4.004, -11.581], [1.984, 4.004, -11.581], [5.986, 8.006, -11.581], [1.984, 8.006, -11.58], [2.01, 2.006, -9.863], [6.012, 6.008, -9.863], [6.012, 2.006, -9.863], [2.01, 6.008, -9.863], [0.006, 6.01, -8.336], [4.009, 2.008, -8.336], [0.007, 2.008, -8.336], [4.009, 6.01, -8.336], [0.003, 0.007, -7.022], [0.003, 4.009, -7.022], [4.005, 8.011, -7.022], [4.005, 4.009, -7.022], [6.007, -0.001, -5.728], [6.007, 4.001, -5.728], [2.005, 8.004, -5.728], [2.005, 4.001, -5.728], [6.003, 6.003, -4.164], [6.003, 2.001, -4.164], [2.001, 6.003, -4.164], [2.001, 2.001, -4.164], [8.004, 6.003, -2.616], [0.0, 2.001, -2.616], [4.002, 6.003, -2.616], [4.002, 2.001, -2.616], [0.0, 0.0, -1.308], [0.0, 4.002, -1.308], [4.002, 8.004, -1.308], [4.002, 4.002, -1.308], [6.003, 0.0, 0.0], [6.003, 4.002, 0.0], [2.001, 8.004, 0.0], [2.001, 4.002, 0.0], [6.003, 6.003, 1.549], [6.003, 2.001, 1.549], [2.001, 6.003, 1.549], [2.001, 2.001, 1.549], [8.004, 6.003, 3.098], [0.0, 2.001, 3.098], [4.002, 6.003, 3.098], [4.002, 2.001, 3.098], [0.0, 0.0, 4.406], [0.0, 4.002, 4.406], [4.002, 8.004, 4.406], [4.002, 4.002, 4.406], [6.003, -0.005, 5.72], [6.004, 3.997, 5.719], [2.002, 7.999, 5.72], [2.001, 3.997, 5.72], [6.001, 5.999, 7.263], [6.001, 1.997, 7.263], [1.999, 1.997, 7.263], [1.999, 5.999, 7.263], [4.0, 1.988, 8.816], [4.0, 5.99, 8.816], [-0.003, 5.99, 8.816], [8.002, 1.988, 8.816], [4.001, 7.992, 10.094], [-0.002, 3.99, 10.093], [-0.001, 7.992, 10.094], [4.001, 3.99, 10.094], [1.999, 3.982, 11.553], [6.001, 7.984, 11.553], [1.999, 7.984, 11.553], [6.001, 3.982, 11.553], [4.0, 7.987, 12.583], [4.0, 3.985, 12.583], [-0.002, 7.987, 12.583], [-0.002, 3.985, 12.583], [1.999, 5.985, 12.623], [6.001, 5.985, 12.623], [6.001, 1.983, 12.623], [1.999, 1.983, 12.623], [4.0, 5.986, 14.025], [-0.002, 5.986, 14.025], [4.0, 1.984, 14.025], [-0.002, 1.984, 14.025], [6.001, 7.987, 14.127], [1.999, 7.987, 14.127], [6.001, 3.985, 14.127], [1.999, 3.985, 14.127], [-0.001, 3.986, 15.5], [-0.001, 7.988, 15.5], [4.001, 7.988, 15.5], [4.001, 3.986, 15.5], [6.002, 5.986, 15.509], [2.0, 5.986, 15.509], [2.0, 1.984, 15.509], [6.002, 1.984, 15.509], [1.999, 3.986, 16.915], [-0.001, 1.985, 16.905], [1.999, 7.988, 16.915], [-0.001, 5.987, 16.905], [6.001, 3.986, 16.915], [4.001, 1.985, 16.905], [6.001, 7.988, 16.915], [4.001, 5.987, 16.905], [-0.001, 3.986, 18.321], [6.002, 1.985, 18.325], [-0.001, 7.988, 18.321], [6.002, 5.987, 18.325], [4.001, 3.986, 18.321], [2.0, 1.985, 18.325], [4.001, 7.988, 18.321], [2.0, 5.987, 18.325], [1.999, 3.986, 19.729], [-0.001, 1.985, 19.739], [1.999, 7.988, 19.729], [-0.001, 5.987, 19.739], [6.001, 3.986, 19.729], [4.001, 1.985, 19.739], [6.001, 7.988, 19.729], [4.001, 5.987, 19.739]]}, "structure_relaxed_in_r2scan": {"lattice_angstrom": [[8.004, 0.0, 0.0], [0.0, 8.004, 0.0], [-3.989, 3.984, 36.679]], "species": ["Co", "Co", "Co", "Co", "Co", "Co", "Co", "Co", "Al", "Al", "Al", "Al", "Al", "Al", "Al", "Al", "Co", "Co", "Co", "Co", "Co", "Co", "Co", "Co", "P", "P", "P", "P", "In", "In", "In", "In", "P", "P", "P", "P", "Ga", "Ga", "Ga", "Ga", "P", "P", "P", "P", "In", "In", "In", "In", "P", "P", "P", "P", "Ga", "Ga", "Ga", "Ga", "P", "P", "P", "P", "In", "In", "In", "In", "P", "P", "P", "P", "Ga", "Ga", "Ga", "Ga", "P", "P", "P", "P", "In", "In", "In", "In", "P", "P", "P", "P", "Ga", "Ga", "Ga", "Ga", "P", "P", "P", "P", "Co", "Co", "Co", "Co", "Co", "Co", "Co", "Co", "Al", "Al", "Al", "Al", "Al", "Al", "Al", "Al", "Co", "Co", "Co", "Co", "Co", "Co", "Co", "Co", "Al", "Al", "Al", "Al", "Al", "Al", "Al", "Al", "Co", "Co", "Co", "Co", "Co", "Co", "Co", "Co", "Al", "Al", "Al", "Al", "Al", "Al", "Al", "Al"], "cartesian_positions_angstrom": [[3.988, 4.004, -15.522], [-0.014, 4.004, -15.522], [-0.014, 0.002, -15.522], [3.988, 0.002, -15.522], [5.989, 6.005, -15.518], [5.989, 2.003, -15.518], [1.987, 2.003, -15.518], [1.987, 6.005, -15.518], [5.989, 4.004, -14.131], [1.987, 4.004, -14.131], [1.987, 0.002, -14.131], [5.989, 0.002, -14.131], [-0.014, 6.005, -14.029], [-0.014, 2.003, -14.029], [3.988, 6.005, -14.029], [3.988, 2.003, -14.029], [7.99, 4.004, -12.618], [3.988, 4.004, -12.618], [7.99, 0.002, -12.618], [3.988, 0.002, -12.618], [1.988, 6.004, -12.578], [5.99, 2.002, -12.578], [5.99, 6.004, -12.578], [1.988, 2.002, -12.578], [5.988, 4.004, -11.566], [1.986, 4.004, -11.566], [5.988, 8.006, -11.566], [1.986, 8.006, -11.566], [2.004, 2.003, -9.884], [6.006, 6.005, -9.884], [6.006, 2.003, -9.884], [2.004, 6.005, -9.884], [0.002, 6.004, -8.344], [4.004, 2.002, -8.344], [0.002, 2.002, -8.344], [4.004, 6.004, -8.344], [0.001, 0.001, -7.032], [0.001, 4.003, -7.032], [4.003, 8.005, -7.032], [4.003, 4.003, -7.032], [6.004, 0.0, -5.719], [6.004, 4.002, -5.719], [2.002, 8.004, -5.719], [2.002, 4.002, -5.719], [6.003, 6.003, -4.164], [6.003, 2.001, -4.164], [2.001, 6.003, -4.164], [2.001, 2.001, -4.164], [8.004, 6.003, -2.616], [0.0, 2.001, -2.616], [4.002, 6.003, -2.616], [4.002, 2.001, -2.616], [0.0, 0.0, -1.308], [0.0, 4.002, -1.308], [4.002, 8.004, -1.308], [4.002, 4.002, -1.308], [6.003, 0.0, 0.0], [6.003, 4.002, 0.0], [2.001, 8.004, 0.0], [2.001, 4.002, 0.0], [6.003, 6.003, 1.549], [6.003, 2.001, 1.549], [2.001, 6.003, 1.549], [2.001, 2.001, 1.549], [8.004, 6.003, 3.098], [0.0, 2.001, 3.098], [4.002, 6.003, 3.098], [4.002, 2.001, 3.098], [0.0, 0.0, 4.406], [0.0, 4.002, 4.406], [4.002, 8.004, 4.406], [4.002, 4.002, 4.406], [6.003, -0.004, 5.716], [6.003, 3.998, 5.716], [2.001, 8.0, 5.716], [2.001, 3.998, 5.716], [6.002, 5.998, 7.274], [6.002, 1.996, 7.274], [2.0, 1.996, 7.274], [2.0, 5.998, 7.274], [4.001, 1.992, 8.825], [4.001, 5.994, 8.825], [-0.001, 5.994, 8.825], [8.003, 1.992, 8.825], [4.001, 7.995, 10.109], [-0.001, 3.993, 10.109], [-0.001, 7.995, 10.109], [4.001, 3.993, 10.109], [2.0, 3.986, 11.535], [6.002, 7.988, 11.535], [2.0, 7.988, 11.535], [6.002, 3.986, 11.535], [4.001, 7.989, 12.583], [4.001, 3.987, 12.583], [-0.001, 7.989, 12.583], [-0.001, 3.987, 12.583], [2.0, 5.988, 12.604], [6.002, 5.988, 12.604], [6.002, 1.986, 12.604], [2.0, 1.986, 12.604], [4.001, 5.988, 14.01], [-0.001, 5.988, 14.01], [4.001, 1.986, 14.01], [-0.001, 1.986, 14.01], [6.002, 7.989, 14.108], [2.0, 7.989, 14.108], [6.002, 3.987, 14.108], [2.0, 3.987, 14.108], [-0.001, 3.986, 15.491], [-0.001, 7.988, 15.491], [4.001, 7.988, 15.491], [4.001, 3.986, 15.491], [6.002, 5.988, 15.5], [2.0, 5.988, 15.5], [2.0, 1.985, 15.5], [6.002, 1.985, 15.5], [2.0, 3.986, 16.911], [-0.001, 1.985, 16.898], [2.0, 7.988, 16.911], [-0.001, 5.987, 16.898], [6.002, 3.986, 16.911], [4.001, 1.985, 16.898], [6.002, 7.988, 16.911], [4.001, 5.987, 16.898], [-0.001, 3.986, 18.327], [6.002, 1.985, 18.325], [-0.001, 7.988, 18.327], [6.002, 5.987, 18.324], [4.001, 3.986, 18.327], [2.0, 1.985, 18.324], [4.001, 7.988, 18.327], [2.0, 5.987, 18.324], [2.0, 3.986, 19.745], [-0.001, 1.985, 19.757], [2.0, 7.988, 19.745], [-0.001, 5.987, 19.757], [6.002, 3.986, 19.745], [4.001, 1.985, 19.757], [6.002, 7.988, 19.745], [4.001, 5.987, 19.757]]}}, {"contact_face": "(100)", "contact_strains_percent": [0.2, 0.2], "area_angstrom2": 80.1, "formula": "Al50Co40Ga20In20P47", "electron_barrier_eV": 0.68, "hole_barrier_eV": 1.05, "interface_energy_J_per_m2": 0.99, "k_mesh": [4, 4, 1], "largest_force_eV_per_angstrom": 0.028, "relaxation_settled": true, "thickest_mixed_layer_angstrom": 0.0, "contact_atoms": 90, "contact_atoms_over_3.6_angstrom_from_the_semiconductors": 70, "structure_from_the_learned_potential": {"lattice_angstrom": [[4.002, 8.004, 0.0], [-8.004, 4.002, 0.0], [1.645, -5.072, 38.61]], "species": ["Al", "Al", "Al", "Al", "Al", "Al", "Al", "Al", "Al", "Al", "Co", "Co", "Co", "Co", "Co", "Co", "Co", "Co", "Co", "Co", "Al", "Al", "Al", "Al", "Al", "Al", "Al", "Al", "Al", "Al", "P", "P", "P", "P", "P", "P", "In", "In", "In", "In", "In", "P", "P", "P", "P", "P", "Ga", "Ga", "Ga", "Ga", "Ga", "P", "P", "P", "P", "P", "In", "In", "In", "In", "In", "P", "P", "P", "P", "P", "Ga", "Ga", "Ga", "Ga", "Ga", "P", "P", "P", "P", "P", "In", "In", "In", "In", "In", "P", "P", "P", "P", "P", "Ga", "Ga", "Ga", "Ga", "Ga", "P", "P", "P", "P", "P", "In", "In", "In", "In", "In", "P", "P", "P", "P", "P", "Ga", "Ga", "Ga", "Ga", "Ga", "P", "P", "P", "P", "P", "P", "Al", "Al", "Al", "Al", "Al", "Al", "Al", "Al", "Al", "Al", "Co", "Co", "Co", "Co", "Co", "Co", "Co", "Co", "Co", "Co", "Al", "Al", "Al", "Al", "Al", "Al", "Al", "Al", "Al", "Al", "Co", "Co", "Co", "Co", "Co", "Co", "Co", "Co", "Co", "Co", "Al", "Al", "Al", "Al", "Al", "Al", "Al", "Al", "Al", "Al", "Co", "Co", "Co", "Co", "Co", "Co", "Co", "Co", "Co", "Co"], "cartesian_positions_angstrom": [[-6.001, 6.011, -16.476], [-0.809, 2.399, -16.463], [-3.191, 5.622, -16.465], [-0.392, 5.224, -16.461], [-3.608, 2.796, -16.459], [-5.591, 8.829, -16.427], [-2.41, 11.196, -16.426], [-2.788, 8.415, -16.402], [2.79, 7.609, -16.401], [0.001, 8.012, -16.384], [-2.0, 4.01, -15.099], [0.811, 3.604, -15.09], [-4.81, 4.415, -15.091], [-4.394, 7.192, -14.978], [0.396, 0.825, -14.979], [-2.4, 1.234, -14.961], [-1.6, 6.785, -14.963], [1.186, 6.406, -14.928], [-1.184, 9.616, -14.927], [-4.002, 10.011, -14.891], [-6.002, 6.011, -13.681], [-3.563, 2.852, -13.644], [-0.437, 5.17, -13.642], [-3.235, 5.518, -13.611], [-0.765, 2.502, -13.613], [2.363, 4.754, -13.591], [-6.363, 3.265, -13.593], [2.824, 7.65, -13.554], [-2.823, 8.372, -13.554], [0.002, 8.013, -13.304], [-0.424, 3.956, -11.546], [-3.575, 4.06, -11.543], [1.826, 8.009, -11.477], [-1.825, 8.011, -11.478], [1.762, 4.0, -11.328], [-5.762, 4.012, -11.33], [-2.042, 2.114, -10.067], [-1.954, 5.905, -10.064], [1.963, 6.105, -9.826], [-1.962, 9.915, -9.825], [-5.999, 6.007, -9.708], [-4.002, 10.01, -8.338], [-0.095, 2.008, -8.34], [-3.902, 6.007, -8.339], [-3.944, 2.009, -8.317], [-0.055, 6.007, -8.315], [-3.985, 4.006, -7.021], [-3.986, 8.009, -7.022], [-0.009, 0.008, -7.024], [-0.01, 4.009, -7.021], [0.003, 8.01, -7.018], [-5.999, 4.008, -5.731], [2.004, 3.996, -5.731], [2.003, 7.996, -5.713], [-1.997, 4.002, -5.705], [-1.996, 8.013, -5.713], [-2.001, 10.005, -4.164], [-6.003, 6.003, -4.164], [2.001, 6.003, -4.164], [-2.001, 2.001, -4.164], [-2.001, 6.003, -4.164], [0.0, 10.005, -2.616], [-4.002, 6.003, -2.616], [-4.002, 10.005, -2.616], [0.0, 2.001, -2.616], [0.0, 6.003, -2.616], [-4.002, 4.002, -1.308], [-4.002, 8.004, -1.308], [0.0, 0.0, -1.308], [0.0, 4.002, -1.308], [0.0, 8.004, -1.308], [-6.003, 4.002, 0.0], [2.001, 4.002, 0.0], [2.001, 8.004, 0.0], [-2.001, 4.002, 0.0], [-2.001, 8.004, 0.0], [-2.001, 10.005, 1.549], [-6.003, 6.003, 1.549], [2.001, 6.003, 1.549], [-2.001, 2.001, 1.549], [-2.001, 6.003, 1.549], [0.0, 10.005, 3.098], [-4.002, 6.003, 3.098], [-4.002, 10.005, 3.098], [0.0, 2.001, 3.098], [0.0, 6.003, 3.098], [-4.002, 4.002, 4.406], [-4.002, 8.004, 4.406], [0.0, 0.0, 4.406], [0.0, 4.002, 4.406], [0.0, 8.004, 4.406], [-5.996, 4.003, 5.723], [1.99, 3.982, 5.714], [2.005, 8.004, 5.699], [-1.996, 4.019, 5.725], [-2.002, 7.976, 5.709], [1.927, 6.001, 7.232], [-1.93, 2.001, 7.239], [-2.003, 9.98, 7.237], [-5.984, 5.999, 7.292], [-2.025, 6.008, 7.307], [-4.049, 9.951, 8.722], [-3.955, 1.967, 8.747], [0.028, 1.97, 8.861], [-0.028, 6.055, 8.861], [-4.01, 6.043, 8.906], [-4.01, 3.937, 10.04], [3.926, 7.895, 10.064], [0.067, 4.01, 10.12], [0.072, 8.078, 10.207], [-4.025, 8.097, 10.235], [-6.03, 3.492, 11.334], [-2.006, 4.07, 11.401], [-1.974, 9.257, 11.492], [2.043, 7.754, 11.489], [1.979, 4.054, 11.547], [-2.066, 6.229, 11.728], [2.034, 5.785, 13.378], [-6.318, 6.95, 13.612], [2.407, 8.584, 13.627], [-6.692, 4.101, 13.631], [-1.223, 3.389, 13.659], [-3.475, 6.5, 13.688], [-0.452, 8.97, 13.69], [-3.108, 9.299, 13.698], [-0.793, 6.174, 13.721], [-3.942, 3.735, 13.774], [0.05, 1.745, 14.959], [-4.352, 10.932, 14.981], [0.435, 4.556, 15.014], [-5.143, 5.348, 15.039], [0.823, 7.346, 15.034], [-4.73, 8.142, 15.039], [-2.772, 2.134, 15.068], [-1.552, 10.548, 15.148], [-1.957, 7.751, 15.18], [-2.362, 4.926, 15.192], [2.047, 5.742, 16.454], [-6.36, 6.954, 16.471], [2.454, 8.533, 16.472], [-6.776, 4.154, 16.488], [-1.136, 3.327, 16.505], [-3.172, 9.354, 16.529], [-3.569, 6.551, 16.538], [-0.742, 6.136, 16.537], [-0.344, 8.936, 16.54], [-3.963, 3.742, 16.553], [-4.768, 8.147, 17.932], [-5.168, 5.351, 17.929], [-1.56, 10.55, 17.944], [-1.958, 7.741, 17.962], [0.455, 4.538, 17.927], [0.048, 1.741, 17.907], [-4.365, 10.947, 17.914], [-2.353, 4.938, 17.963], [-2.745, 2.135, 17.932], [0.857, 7.336, 17.929], [-3.161, 9.343, 19.34], [-3.56, 6.54, 19.352], [-3.958, 3.745, 19.35], [-0.353, 8.944, 19.342], [2.045, 5.739, 19.333], [-6.361, 6.943, 19.34], [-6.761, 4.145, 19.333], [-0.752, 6.138, 19.35], [-1.151, 3.343, 19.345], [2.45, 8.546, 19.331], [-4.766, 8.133, 20.751], [-5.159, 5.352, 20.758], [-1.553, 10.549, 20.735], [-1.964, 7.733, 20.76], [0.446, 4.531, 20.759], [0.052, 1.75, 20.745], [-4.358, 10.946, 20.722], [-2.355, 4.94, 20.78], [-2.745, 2.149, 20.753], [0.845, 7.338, 20.733]]}, "structure_relaxed_in_r2scan": {"lattice_angstrom": [[4.002, 8.004, 0.0], [-8.004, 4.002, 0.0], [1.646, -5.071, 38.609]], "species": ["Al", "Al", "Al", "Al", "Al", "Al", "Al", "Al", "Al", "Al", "Co", "Co", "Co", "Co", "Co", "Co", "Co", "Co", "Co", "Co", "Al", "Al", "Al", "Al", "Al", "Al", "Al", "Al", "Al", "Al", "P", "P", "P", "P", "P", "P", "In", "In", "In", "In", "In", "P", "P", "P", "P", "P", "Ga", "Ga", "Ga", "Ga", "Ga", "P", "P", "P", "P", "P", "In", "In", "In", "In", "In", "P", "P", "P", "P", "P", "Ga", "Ga", "Ga", "Ga", "Ga", "P", "P", "P", "P", "P", "In", "In", "In", "In", "In", "P", "P", "P", "P", "P", "Ga", "Ga", "Ga", "Ga", "Ga", "P", "P", "P", "P", "P", "In", "In", "In", "In", "In", "P", "P", "P", "P", "P", "Ga", "Ga", "Ga", "Ga", "Ga", "P", "P", "P", "P", "P", "P", "Al", "Al", "Al", "Al", "Al", "Al", "Al", "Al", "Al", "Al", "Co", "Co", "Co", "Co", "Co", "Co", "Co", "Co", "Co", "Co", "Al", "Al", "Al", "Al", "Al", "Al", "Al", "Al", "Al", "Al", "Co", "Co", "Co", "Co", "Co", "Co", "Co", "Co", "Co", "Co", "Al", "Al", "Al", "Al", "Al", "Al", "Al", "Al", "Al", "Al", "Co", "Co", "Co", "Co", "Co", "Co", "Co", "Co", "Co", "Co"], "cartesian_positions_angstrom": [[-6.0, 6.009, -16.485], [-0.807, 2.397, -16.465], [-3.192, 5.618, -16.466], [-0.391, 5.225, -16.459], [-3.607, 2.792, -16.458], [-5.592, 8.827, -16.425], [-2.409, 11.195, -16.424], [-2.786, 8.414, -16.4], [2.788, 7.605, -16.4], [0.002, 8.01, -16.382], [-1.999, 4.009, -15.103], [0.812, 3.604, -15.096], [-4.811, 4.412, -15.095], [-4.386, 7.192, -14.991], [0.389, 0.823, -14.991], [-2.403, 1.23, -14.964], [-1.596, 6.786, -14.966], [1.189, 6.409, -14.927], [-1.187, 9.61, -14.926], [-4.0, 10.01, -14.89], [-6.002, 6.01, -13.726], [-3.57, 2.851, -13.655], [-0.428, 5.164, -13.656], [-3.228, 5.522, -13.632], [-0.771, 2.493, -13.632], [2.365, 4.746, -13.594], [-6.365, 3.27, -13.593], [2.819, 7.647, -13.559], [-2.815, 8.373, -13.558], [0.004, 8.01, -13.306], [-0.421, 3.958, -11.559], [-3.579, 4.054, -11.558], [1.822, 8.015, -11.484], [-1.817, 7.998, -11.485], [1.766, 4.025, -11.322], [-5.766, 3.983, -11.319], [-2.036, 2.122, -10.065], [-1.963, 5.887, -10.064], [1.96, 6.111, -9.814], [-1.956, 9.901, -9.813], [-6.002, 6.005, -9.739], [-4.0, 10.006, -8.329], [-0.083, 2.007, -8.347], [-3.916, 6.001, -8.347], [-3.938, 2.003, -8.312], [-0.06, 6.004, -8.312], [-3.992, 4.003, -7.025], [-3.994, 8.002, -7.025], [-0.005, 0.005, -7.025], [-0.007, 4.004, -7.024], [0.002, 8.005, -7.017], [-6.001, 4.008, -5.724], [2.002, 3.997, -5.724], [2.002, 7.997, -5.71], [-2.0, 4.002, -5.704], [-1.999, 8.012, -5.71], [-2.001, 10.005, -4.164], [-6.003, 6.003, -4.164], [2.001, 6.003, -4.164], [-2.001, 2.001, -4.164], [-2.001, 6.003, -4.164], [0.0, 10.005, -2.616], [-4.002, 6.003, -2.616], [-4.002, 10.005, -2.616], [0.0, 2.001, -2.616], [0.0, 6.003, -2.616], [-4.002, 4.002, -1.308], [-4.002, 8.004, -1.308], [0.0, 0.0, -1.308], [0.0, 4.002, -1.308], [0.0, 8.004, -1.308], [-6.003, 4.002, 0.0], [2.001, 4.002, 0.0], [2.001, 8.004, 0.0], [-2.001, 4.002, 0.0], [-2.001, 8.004, 0.0], [-2.001, 10.005, 1.549], [-6.003, 6.003, 1.549], [2.001, 6.003, 1.549], [-2.001, 2.001, 1.549], [-2.001, 6.003, 1.549], [0.0, 10.005, 3.098], [-4.002, 6.003, 3.098], [-4.002, 10.005, 3.098], [0.0, 2.001, 3.098], [0.0, 6.003, 3.098], [-4.002, 4.002, 4.406], [-4.002, 8.004, 4.406], [0.0, 0.0, 4.406], [0.0, 4.002, 4.406], [0.0, 8.004, 4.406], [-5.997, 4.005, 5.721], [1.99, 3.983, 5.713], [2.002, 8.012, 5.699], [-1.997, 4.022, 5.723], [-2.003, 7.98, 5.708], [1.925, 6.005, 7.23], [-1.931, 2.007, 7.246], [-2.002, 9.984, 7.239], [-5.978, 5.997, 7.295], [-2.029, 6.008, 7.311], [-4.052, 9.957, 8.71], [-3.961, 1.98, 8.75], [0.031, 1.983, 8.851], [-0.028, 6.07, 8.852], [-4.008, 6.041, 8.913], [-4.004, 3.937, 10.066], [3.926, 7.905, 10.046], [0.071, 4.029, 10.108], [0.058, 8.085, 10.208], [-4.006, 8.096, 10.227], [-6.054, 3.485, 11.329], [-1.975, 4.072, 11.4], [-1.988, 9.254, 11.501], [2.042, 7.755, 11.484], [1.988, 4.076, 11.549], [-2.067, 6.234, 11.733], [2.038, 5.781, 13.392], [-6.317, 6.954, 13.61], [2.41, 8.57, 13.627], [-6.683, 4.097, 13.636], [-1.224, 3.386, 13.662], [-3.476, 6.504, 13.701], [-0.44, 8.959, 13.727], [-3.101, 9.303, 13.712], [-0.799, 6.169, 13.73], [-3.944, 3.734, 13.819], [0.052, 1.743, 14.95], [-4.353, 10.932, 14.98], [0.441, 4.548, 15.008], [-5.145, 5.353, 15.049], [0.829, 7.337, 15.036], [-4.73, 8.143, 15.035], [-2.766, 2.126, 15.075], [-1.55, 10.546, 15.155], [-1.954, 7.747, 15.185], [-2.359, 4.922, 15.192], [2.05, 5.738, 16.45], [-6.359, 6.955, 16.468], [2.458, 8.528, 16.469], [-6.772, 4.151, 16.485], [-1.134, 3.327, 16.502], [-3.173, 9.35, 16.526], [-3.566, 6.548, 16.536], [-0.738, 6.134, 16.532], [-0.343, 8.934, 16.543], [-3.959, 3.74, 16.562], [-4.768, 8.144, 17.925], [-5.17, 5.351, 17.924], [-1.56, 10.548, 17.942], [-1.956, 7.738, 17.958], [0.456, 4.535, 17.918], [0.049, 1.74, 17.9], [-4.362, 10.947, 17.906], [-2.35, 4.937, 17.962], [-2.739, 2.133, 17.928], [0.86, 7.334, 17.922], [-3.161, 9.34, 19.339], [-3.56, 6.538, 19.352], [-3.955, 3.744, 19.351], [-0.349, 8.941, 19.34], [2.048, 5.736, 19.33], [-6.359, 6.943, 19.34], [-6.76, 4.146, 19.331], [-0.749, 6.135, 19.349], [-1.147, 3.342, 19.344], [2.452, 8.543, 19.329], [-4.764, 8.131, 20.756], [-5.158, 5.35, 20.765], [-1.552, 10.549, 20.734], [-1.963, 7.729, 20.762], [0.447, 4.529, 20.766], [0.053, 1.75, 20.75], [-4.356, 10.945, 20.725], [-2.353, 4.938, 20.785], [-2.741, 2.15, 20.755], [0.847, 7.335, 20.733]]}}, {"contact_face": "(110)", "contact_strains_percent": [0.2, -5.5], "area_angstrom2": 64.1, "formula": "Al40Co42Ga16In16P36", "electron_barrier_eV": 0.84, "hole_barrier_eV": 0.89, "interface_energy_J_per_m2": 0.96, "rough_electron_barriers_at_the_semiconductors_upper_and_lower_faces_from_the_field_in_its_middle_eV": [0.72, 0.96], "k_mesh": [4, 4, 1], "largest_force_eV_per_angstrom": 0.038, "relaxation_settled": true, "thickest_mixed_layer_angstrom": 0.3, "contact_atoms": 82, "contact_atoms_over_3.6_angstrom_from_the_semiconductors": 53, "structure_from_the_learned_potential": {"lattice_angstrom": [[8.004, 0.0, 0.0], [0.0, 8.004, 0.0], [0.027, 3.344, 37.875]], "species": ["Al", "Al", "Al", "Al", "Co", "Al", "Al", "Co", "Co", "Co", "Co", "Co", "Al", "P", "P", "Al", "Al", "Co", "Co", "Co", "Co", "Al", "Co", "Co", "P", "P", "In", "In", "In", "In", "P", "P", "P", "P", "Ga", "Ga", "Ga", "Ga", "P", "P", "P", "P", "In", "In", "In", "In", "P", "P", "P", "P", "Ga", "Ga", "Ga", "Ga", "P", "P", "P", "P", "In", "In", "In", "In", "P", "P", "P", "P", "Ga", "Ga", "Ga", "Ga", "P", "P", "P", "P", "In", "In", "In", "In", "P", "P", "P", "P", "Ga", "Ga", "Ga", "Ga", "P", "P", "P", "P", "Co", "Co", "Al", "Al", "Al", "Al", "Al", "Al", "Co", "Co", "Co", "Co", "Co", "Co", "Co", "Co", "Co", "Co", "Al", "Al", "Al", "Al", "Al", "Al", "Al", "Al", "Al", "Al", "Al", "Al", "Co", "Co", "Co", "Co", "Co", "Co", "Al", "Al", "Al", "Al", "Al", "Al", "Co", "Co", "Co", "Co", "Co", "Co", "Al", "Al", "Al", "Al", "Al", "Al", "Co", "Co", "Co", "Co", "Co", "Co"], "cartesian_positions_angstrom": [[2.015, 3.987, -14.443], [5.979, 3.987, -14.443], [5.97, 6.647, -14.385], [2.024, 6.646, -14.385], [3.998, 5.336, -14.502], [1.996, 1.303, -14.351], [5.997, 1.304, -14.35], [3.997, 2.628, -14.464], [3.997, 7.98, -14.42], [-0.005, 2.659, -14.331], [-0.005, 7.961, -14.32], [-0.004, 5.32, -14.252], [3.998, 4.01, -12.636], [-0.004, 3.879, -12.488], [-0.003, 6.735, -12.48], [3.999, 1.302, -12.406], [4.0, 6.64, -12.407], [1.928, 2.726, -12.322], [6.07, 2.726, -12.319], [6.218, 5.271, -12.291], [1.778, 5.272, -12.29], [-0.002, 1.315, -12.256], [1.92, 7.925, -12.21], [6.084, 7.925, -12.212], [2.739, 4.01, -10.645], [5.257, 4.011, -10.643], [6.002, 1.519, -9.906], [2.0, 1.516, -9.905], [5.986, 6.488, -9.872], [2.017, 6.486, -9.871], [-0.001, 6.078, -8.369], [-0.001, 1.961, -8.366], [4.0, 1.872, -8.313], [4.002, 6.108, -8.281], [0.001, 0.016, -6.989], [0.002, 4.017, -7.099], [4.003, 8.003, -6.903], [4.004, 3.99, -7.106], [6.026, 0.002, -5.668], [6.004, 4.0, -5.76], [1.981, 8.005, -5.668], [2.005, 4.0, -5.76], [6.003, 6.003, -4.164], [6.003, 2.001, -4.164], [2.001, 6.003, -4.164], [2.001, 2.001, -4.164], [8.004, 6.003, -2.616], [0.0, 2.001, -2.616], [4.002, 6.003, -2.616], [4.002, 2.001, -2.616], [0.0, 0.0, -1.308], [0.0, 4.002, -1.308], [4.002, 8.004, -1.308], [4.002, 4.002, -1.308], [6.003, 0.0, 0.0], [6.003, 4.002, 0.0], [2.001, 8.004, 0.0], [2.001, 4.002, 0.0], [6.003, 6.003, 1.549], [6.003, 2.001, 1.549], [2.001, 6.003, 1.549], [2.001, 2.001, 1.549], [8.004, 6.003, 3.098], [0.0, 2.001, 3.098], [4.002, 6.003, 3.098], [4.002, 2.001, 3.098], [0.0, 0.0, 4.406], [0.0, 4.002, 4.406], [4.002, 8.004, 4.406], [4.002, 4.002, 4.406], [6.003, 0.039, 5.716], [6.004, 3.952, 5.716], [2.001, 8.043, 5.716], [2.002, 3.952, 5.716], [2.0, 5.998, 7.17], [6.002, 5.998, 7.17], [6.002, 1.996, 7.352], [2.0, 1.997, 7.352], [-0.001, 5.992, 8.688], [4.001, 5.993, 8.688], [4.001, 1.991, 8.954], [8.003, 1.991, 8.954], [7.999, 7.873, 10.119], [3.998, 4.112, 10.119], [8.001, 4.112, 10.118], [3.997, 7.873, 10.12], [1.998, 4.321, 11.508], [6.001, 4.321, 11.508], [6.0, 7.661, 11.509], [1.997, 7.661, 11.509], [2.014, 5.992, 13.071], [6.017, 5.992, 13.071], [0.018, 1.99, 13.333], [4.02, 1.989, 13.328], [4.017, 7.34, 13.334], [0.015, 7.34, 13.339], [4.016, 4.644, 13.334], [0.014, 4.644, 13.339], [2.019, 3.327, 13.404], [6.022, 3.327, 13.404], [6.022, 0.651, 13.406], [2.019, 0.651, 13.406], [4.017, 5.992, 15.366], [0.015, 5.992, 15.375], [4.018, 0.652, 15.401], [0.016, 0.651, 15.408], [4.018, 3.327, 15.4], [0.016, 3.327, 15.408], [6.019, 4.669, 15.358], [2.015, 4.669, 15.359], [6.019, 7.314, 15.36], [2.015, 7.314, 15.36], [6.02, 1.99, 15.419], [2.015, 1.99, 15.419], [0.016, 7.323, 17.408], [4.018, 7.322, 17.394], [0.016, 1.989, 17.416], [4.018, 1.99, 17.403], [0.016, 4.66, 17.407], [4.018, 4.66, 17.392], [6.02, 0.649, 17.419], [2.016, 0.649, 17.419], [6.02, 3.33, 17.419], [2.016, 3.33, 17.419], [6.021, 5.991, 17.4], [2.016, 5.991, 17.4], [6.024, 7.322, 19.429], [2.015, 7.322, 19.429], [6.024, 1.992, 19.429], [2.014, 1.992, 19.429], [6.023, 4.658, 19.428], [2.015, 4.658, 19.429], [4.019, 0.654, 19.41], [0.018, 0.655, 19.444], [4.019, 3.327, 19.415], [0.017, 3.325, 19.443], [4.02, 5.988, 19.412], [0.018, 5.989, 19.438], [4.021, 7.321, 21.409], [0.019, 7.328, 21.471], [4.021, 2.001, 21.412], [0.018, 1.987, 21.481], [4.021, 4.65, 21.429], [0.019, 4.655, 21.47], [2.011, 0.662, 21.441], [6.031, 0.662, 21.44], [2.011, 3.326, 21.462], [6.031, 3.326, 21.462], [2.011, 5.982, 21.45], [6.031, 5.982, 21.45]]}, "structure_relaxed_in_r2scan": {"lattice_angstrom": [[8.004, 0.0, 0.0], [0.0, 8.004, 0.0], [0.026, 3.341, 37.906]], "species": ["Al", "Al", "Al", "Al", "Co", "Al", "Al", "Co", "Co", "Co", "Co", "Co", "Al", "P", "P", "Al", "Al", "Co", "Co", "Co", "Co", "Al", "Co", "Co", "P", "P", "In", "In", "In", "In", "P", "P", "P", "P", "Ga", "Ga", "Ga", "Ga", "P", "P", "P", "P", "In", "In", "In", "In", "P", "P", "P", "P", "Ga", "Ga", "Ga", "Ga", "P", "P", "P", "P", "In", "In", "In", "In", "P", "P", "P", "P", "Ga", "Ga", "Ga", "Ga", "P", "P", "P", "P", "In", "In", "In", "In", "P", "P", "P", "P", "Ga", "Ga", "Ga", "Ga", "P", "P", "P", "P", "Co", "Co", "Al", "Al", "Al", "Al", "Al", "Al", "Co", "Co", "Co", "Co", "Co", "Co", "Co", "Co", "Co", "Co", "Al", "Al", "Al", "Al", "Al", "Al", "Al", "Al", "Al", "Al", "Al", "Al", "Co", "Co", "Co", "Co", "Co", "Co", "Al", "Al", "Al", "Al", "Al", "Al", "Co", "Co", "Co", "Co", "Co", "Co", "Al", "Al", "Al", "Al", "Al", "Al", "Co", "Co", "Co", "Co", "Co", "Co"], "cartesian_positions_angstrom": [[2.013, 3.993, -14.449], [5.98, 3.993, -14.45], [5.977, 6.651, -14.385], [2.016, 6.652, -14.385], [3.996, 5.346, -14.499], [1.996, 1.308, -14.354], [5.996, 1.308, -14.354], [3.996, 2.63, -14.457], [3.996, 7.982, -14.421], [-0.006, 2.665, -14.327], [-0.006, 7.97, -14.325], [-0.005, 5.322, -14.256], [3.998, 4.017, -12.638], [-0.003, 3.881, -12.463], [-0.002, 6.737, -12.499], [3.999, 1.308, -12.408], [4.0, 6.648, -12.416], [1.931, 2.736, -12.319], [6.067, 2.736, -12.319], [6.231, 5.273, -12.276], [1.767, 5.273, -12.277], [-0.002, 1.325, -12.266], [1.925, 7.937, -12.18], [6.077, 7.936, -12.18], [2.749, 4.01, -10.635], [5.249, 4.01, -10.636], [6.006, 1.504, -9.932], [1.995, 1.503, -9.932], [5.995, 6.485, -9.89], [2.007, 6.486, -9.89], [-0.0, 6.07, -8.37], [-0.002, 1.948, -8.381], [4.001, 1.863, -8.332], [4.002, 6.116, -8.294], [0.0, 0.01, -6.997], [-0.0, 4.004, -7.103], [4.003, 8.003, -6.911], [4.002, 3.986, -7.128], [6.024, 0.001, -5.67], [5.997, 4.0, -5.766], [1.981, 8.005, -5.67], [2.006, 4.0, -5.766], [6.003, 6.003, -4.164], [6.003, 2.001, -4.164], [2.001, 6.003, -4.164], [2.001, 2.001, -4.164], [8.004, 6.003, -2.616], [0.0, 2.001, -2.616], [4.002, 6.003, -2.616], [4.002, 2.001, -2.616], [0.0, 0.0, -1.308], [0.0, 4.002, -1.308], [4.002, 8.004, -1.308], [4.002, 4.002, -1.308], [6.003, 0.0, 0.0], [6.003, 4.002, 0.0], [2.001, 8.004, 0.0], [2.001, 4.002, 0.0], [6.003, 6.003, 1.549], [6.003, 2.001, 1.549], [2.001, 6.003, 1.549], [2.001, 2.001, 1.549], [8.004, 6.003, 3.098], [0.0, 2.001, 3.098], [4.002, 6.003, 3.098], [4.002, 2.001, 3.098], [0.0, 0.0, 4.406], [0.0, 4.002, 4.406], [4.002, 8.004, 4.406], [4.002, 4.002, 4.406], [6.004, 0.043, 5.716], [6.004, 3.952, 5.715], [2.002, 8.047, 5.716], [2.002, 3.952, 5.715], [2.005, 5.999, 7.17], [6.007, 5.999, 7.17], [6.008, 1.997, 7.355], [2.005, 1.997, 7.355], [0.005, 5.996, 8.689], [4.007, 5.996, 8.689], [4.007, 1.994, 8.949], [8.009, 1.994, 8.95], [8.013, 7.876, 10.12], [4.011, 4.114, 10.119], [8.013, 4.115, 10.119], [4.011, 7.876, 10.12], [2.011, 4.337, 11.516], [6.014, 4.338, 11.516], [6.015, 7.65, 11.516], [2.012, 7.651, 11.516], [2.009, 5.993, 13.078], [6.01, 5.993, 13.078], [0.008, 1.991, 13.325], [4.01, 1.991, 13.322], [4.01, 7.347, 13.342], [0.008, 7.347, 13.346], [4.01, 4.638, 13.342], [0.008, 4.639, 13.346], [2.009, 3.339, 13.409], [6.011, 3.339, 13.409], [6.011, 0.642, 13.41], [2.009, 0.642, 13.41], [4.013, 5.992, 15.354], [0.011, 5.993, 15.359], [4.013, 0.654, 15.4], [0.011, 0.654, 15.404], [4.013, 3.327, 15.399], [0.011, 3.327, 15.404], [6.015, 4.666, 15.371], [2.011, 4.666, 15.371], [6.015, 7.319, 15.371], [2.011, 7.319, 15.371], [6.015, 1.991, 15.415], [2.011, 1.991, 15.415], [0.014, 7.324, 17.413], [4.015, 7.323, 17.401], [0.013, 1.99, 17.422], [4.015, 1.991, 17.411], [0.013, 4.661, 17.412], [4.015, 4.661, 17.401], [6.018, 0.652, 17.421], [2.013, 0.652, 17.421], [6.018, 3.329, 17.422], [2.012, 3.329, 17.422], [6.018, 5.992, 17.398], [2.013, 5.992, 17.398], [6.021, 7.323, 19.441], [2.014, 7.323, 19.441], [6.02, 1.993, 19.445], [2.014, 1.992, 19.445], [6.02, 4.66, 19.443], [2.014, 4.66, 19.443], [4.017, 0.656, 19.419], [0.015, 0.658, 19.45], [4.017, 3.327, 19.423], [0.015, 3.325, 19.451], [4.017, 5.99, 19.421], [0.015, 5.99, 19.447], [4.019, 7.324, 21.43], [0.017, 7.327, 21.484], [4.019, 1.999, 21.431], [0.017, 1.989, 21.498], [4.019, 4.653, 21.447], [0.017, 4.657, 21.487], [2.006, 0.662, 21.462], [6.032, 0.662, 21.462], [2.011, 3.326, 21.487], [6.027, 3.326, 21.487], [2.009, 5.984, 21.476], [6.029, 5.984, 21.476]]}}], "notes_on_the_results": {"notes": ["in cells 1, 2 and 3 the two interfaces together are rich in the semiconductor's anions, as the search could choose among a face's endings and add atoms; a real contact with fewer to draw on could have another barrier", "the search could add or remove atoms at the chemical potentials given, as if from a reservoir, and the interface energy includes what that gained; had the two crystals been their only source, with pure elements left over or the alloy's proportions shifted, the same cells would give 1.71 J/m², or less if those elements reacted in turn", "along (001) this ordered alloy is a stack of pure planes, and the search tried only three of each face's four endings, so which parent compound's layer meets the contact, and a surplus of up to a plane, may come from that limit or from only a slight preference"]}, "run_times": ["structure search with the learned potential PET-MAD, 5 runs (140 to 177 atoms): 412 to 787 s each on 16 vCPUs (AMD EPYC, Intel Xeon).", "r²SCAN relaxation in our DFT code, 3 runs (140 to 177 atoms): 148 to 211 s each on 16 vCPUs (AMD EPYC, Intel Xeon).", "r²SCAN single point in our DFT code (140 atoms): 873 s on 16 vCPUs (AMD EPYC).", "r²SCAN single point in our DFT code, 2 runs (150 to 177 atoms): 256 to 283 s each on 16 vCPUs (AMD EPYC)."]}